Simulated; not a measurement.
{"formula": "TlCr(SO4)2", "space_group": "P-3", "property": "effective masses", "method": {"name": "r²SCAN+U without spin–orbit coupling or phonons, as the bare bands' conductivity masses, averaged over each edge's carriers at 300 K", "program": "The DFT code and BoltzTraP2 26.3.1"}, "notes": ["A carrier's mass is the harmonic mean over directions.", "The distance to the next band is the least at one k-point, among the states within 0.1 eV of the edge.", "A density-of-states mass is that of one band with both spins which would hold as many carriers.", "The moments are held in their order, which a real crystal may have lost at 300 K. Another order, even of nearly the same energy, can halve or double a heavy mass.", "These masses can depend strongly on the U, and with the same U two codes differed by a quarter in one of our tests. Real carriers in such a crystal may hop as small polarons, which are left out.", "Coordinates of k are in the reciprocal axes of the conventional cell.", "The remaining notes are on the crystal's structure and ground state.", "In our tests on oxides, the gap in r²SCAN with a U missed measured ones by 0.5 eV on average, and was about as often too wide as too narrow.", "r²SCAN+U can choose the wrong magnetic order, or give one to a crystal that really has none."], "caution": "Some of these results are doubtful; see the notes after them.", "values": {"electron_mass_mₑ": 27, "electron_masses_by_direction_mₑ": {"in the ab plane": 24, "along c": 40}, "electron_density_of_states_mass_mₑ": 20, "effective_density_of_conduction_states_at_300_K_per_cm3": 2.2e+21, "conduction_bottom_at": "near k = (0.16, 0.16, 0.2)", "distance_to_the_next_conduction_band_of_its_spin_eV": 0.0, "distance_to_the_conduction_bottom_of_the_other_spin_eV": 0.81, "hole_mass_mₑ": 13, "hole_masses_by_direction_mₑ": {"in the ab plane": 9.8, "along c": 46}, "hole_density_of_states_mass_mₑ": 14, "effective_density_of_valence_states_at_300_K_per_cm3": 1.3e+21, "valence_top_at": "M", "distance_to_the_next_valence_band_of_its_spin_eV": 0.07, "distance_to_the_valence_top_of_the_other_spin_eV": 0.36}, "structure": {"cell": {"a": 4.792, "c": 8.39}, "sites": [["Tl", "1a", 0, 0, 0], ["Cr", "1b", 0, 0, 0.5], ["S", "2d", "1/3", "2/3", 0.3005], ["O", "2d", "1/3", "2/3", 0.127], ["O", "6g", 0.0612, 0.3572, 0.3595]], "relaxed_in": "r²SCAN+U (U = 1 eV on Cr)", "starting_structure": "a calculated one from the Open Quantum Materials Database"}, "ground_state": {"method": "r²SCAN+U", "program": "dft", "energy_above_hull_meV_per_atom": 0, "magnetic_order": "ferromagnetic", "kind_of_order_is_decided_in_this_method": false}, "notes_on_the_results": {"notes": ["HSE06 puts the valence top at K, so the holes' masses may differ from these.", "The remaining notes are on the crystal's structure and ground state.", "The magnetic order is undecided, since the lowest states are too close to rank with confidence."], "on_the_method": {"known_error": "We have no test on magnets or on bands as narrow as its electrons' and holes', whose masses depend strongly on the functional and the U, and whose real carriers often hop as small polarons."}}, "run_times": {"this_property": ["r²SCAN+U single point with band energies, 5 runs (12 atoms, 8×8×8 k-mesh, spin-polarised): from 8 s (bands at 1 k-point) to 34 s (bands at 320 k-points) on 16 vCPUs, summing to 83 s.", "BoltzTraP2, band interpolation and Boltzmann transport (12 atoms, 7 bands, 327 irreducible k-points): 7 s on 4 vCPUs (AMD EPYC).", "Together these used 23 vCPU-minutes."]}}